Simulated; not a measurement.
{"formula": "Pb2NiUS5", "space_group": "Cmc2_1", "property": "magnetic ground state among collinear orders", "method": {"name": "r²SCAN", "program": "dft", "known_error": "On compounds of Ce, Yb and the actinides in our tests, it told rightly whether a magnet has a net moment or is an antiferromagnet in 29 of 41, and gave moments to 30 of 43 that have no magnetic order. Its competing phases and elements may have used any of our builds. Put on one zero, their energies agreed within 0.13 meV per atom in nine of ten, but about one magnetic run in fifty ended in another state."}, "notes": ["The moments are spins alone, and a site's is that within a sphere whose radius is about 0.4 of its atom's shortest bond.", "A label such as S1 counts that element's sites, in the structure's order.", "The values with spin–orbit coupling rest on a further run, with no atom moved and the spins started along c. All the others leave it out. A small change in an actinide's spin doesn't show that the coupling matters little.", "The polarisation is averaged over about 0.1 eV, and is negative since it favours the spin of the negative moments.", "A partly filled 5f shell has several states in r²SCAN, and a calculation can end in one that is up to 0.1 eV per atom above the lowest, with another gap and another ranking of the magnetic orders.", "The moments on uranium are the spins alone, without the orbital moment, which opposes the spin and is usually as large or larger. The real moments on uranium, and their order, may be quite different, or they may vanish.", "Without a U, r²SCAN can turn an insulating sulfide or selenide with moments into a metal, as r²SCAN did GaV₄S₈ in our tests, though most such metals had no gap in HSE06 either.", "r²SCAN can give a metal moments that are too large, or that the real one lacks, and can choose the wrong order."], "caution": "Some of these results are doubtful; see the notes after them.", "structure": {"cell": {"a": 4.031, "b": 17.033, "c": 12.351}, "sites": [["Pb", "4a", 0, 0.0986, 0], ["Pb", "4a", 0, 0.113, 0.3419], ["Ni", "4a", 0, 0.4377, 0.2239], ["U", "4a", 0, 0.1983, 0.6451], ["S", "4a", 0, 0.0419, 0.6424], ["S", "4a", 0, 0.2937, 0.0022], ["S", "4a", 0, 0.3103, 0.2861], ["S", "4a", 0, 0.3542, 0.6611], ["S", "4a", 0, 0.5013, 0.8871]], "relaxed_in": "r²SCAN", "starting_structure": "a calculated one from the Alexandria database"}, "values": {"magnetic_order": "ferrimagnetic", "kind_of_order_is_decided_in_this_method": false, "net_moment_μB_per_formula_unit": 0.0, "site_moments_μB": {"Ni": 1.17, "U": -1.6, "S1": 0.11, "S2": 0.08, "S3": 0.1, "S4": 0.05, "S5": 0.09}, "spin_polarisation_at_fermi_level_percent": -100, "whole_band_gap_of_the_insulating_spin_eV": 1.52, "with_spin_orbit": {"sizes_of_spin_moments_μB": {"Ni": 1.14, "U": 1.43}, "net_spin_moment_μB_per_formula_unit": 0.11}, "without_it_on_the_same_k_points": {"sizes_of_spin_moments_μB": {"Ni": 1.17, "U": 1.6}, "net_spin_moment_μB_per_formula_unit": 0.0}, "list_of_orders": [{"order": "spins opposed in all of the Ni–U pairs at 3.30 Å, none at 6.14 Å and all of the Ni–Ni pairs at 6.52 Å", "energy_meV_per_magnetic_atom": -8.3}, {"order": "spins opposed in all of the Ni–U pairs at 3.30 Å, none at 6.14 Å and none of the Ni–Ni pairs at 6.52 Å", "energy_meV_per_magnetic_atom": -5.6}, {"order": "spins opposed in all of the Ni–U pairs at 3.30 Å, all at 6.14 Å and all of the Ni–Ni pairs at 6.52 Å", "energy_meV_per_magnetic_atom": -4.9}, {"order": "the ground state's order (spins opposed in all of the Ni–U pairs at 3.30 Å, all at 6.14 Å and none of the Ni–Ni pairs at 6.52 Å)", "energy_meV_per_magnetic_atom": -4.9}, {"order": "parallel spins", "energy_meV_per_magnetic_atom": 0}]}, "ground_state": {"method": "r²SCAN", "program": "dft", "energy_above_hull_meV_per_atom": 46}, "notes_on_the_results": {"notes": ["By their coarse meshes of k-points, the list's energies can be several meV off.", "The magnetic order is undecided, since the lowest states are too close to rank with confidence. One of them has a net moment of 1.6 μB per formula unit, and the values are for another. Spins are opposed in all of the Ni–U pairs at 3.22 Å and in none of the Ni–Ni pairs at 4.03 Å.", "This is the lowest state found from 15 collinear starts. The list's distances and energies, per Ni or U atom, are from rougher runs with fewer k-points, on the structure relaxed from parallel spins. With the two compared states relaxed and with the full k-points, this state lies 10.2 meV per Ni or U atom below parallel spins. The order that is lowest in the list was relaxed too, and ended clearly higher. The list leaves out further states, from −4.6 up.", "It is a half-metal, with its gap in the spin of the positive moments. r²SCAN puts the filled 5f levels of uranium too high and the empty ones too low, which can close a gap, and then makes its magnetic order and spin polarisation unreliable."]}}